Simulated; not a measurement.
{"formula": "V3Fe4Al", "space_group": "Pmmm", "property": "orbital make-up of the electronic states", "method": {"name": "r²SCAN, with Löwdin's projections of the states", "program": "our DFT code", "known_error": "In our tests on 61 crystals, our DFT code and VASP agreed within 0.05 eV on a centre and 1 point on a share nine times in ten, but another choice of orbitals often changes a share by 10 to 60% of itself, and typically moves a centre by 0.1 eV, or by 0.3 for an early metal's d and 0.7 for a metal's p."}, "notes": ["Our DFT code projects the states on free atoms' orbitals, made orthogonal by Löwdin's method, and our own script averages over energy, so counts and shares are approximate.", "A shell's centre is the mean energy of the middle 80% of its filled states, over all its element's atoms, and its marks are the means around their 10% and 90% points. Its count includes its share of the bonds, so a formally empty shell has one too.", "Energies are from the Fermi level, and states are counted down to −12 eV, or −17 for V 3d and Al 3p. A shell may have gaps between its marks, so its centre is a mean and needn't be a level. Weight in a distant band can pull a mark far out, and the centre too.", "Densities of states are of both spins, and are converged to about 5%, except beside narrow peaks and in dips. Those at the Fermi level are averaged over about 0.1 eV, so beside a steep edge they take in its tail.", "The rest of the states lies in shells that aren't named, such as most elements' outer s, or in no orbital, as between the atoms. Most metals' empty p shells aren't projected on, so their neighbours' counts and shares take in part of that weight.", "The remaining notes are on the crystal's structure and ground state.", "r²SCAN puts the magnetic metals Cr, Fe and Co too low in energy beside many of their compounds, so one that has been made can seem unstable, most of all where that element is among its competing phases.", "r²SCAN can give a metal moments that are too large, or that the real one lacks, and can choose the wrong order."], "caution": "The crystal's structure or ground state is in some doubt; see the notes after the results.", "structure": {"cell": {"a": 2.934, "b": 4.148, "c": 8.233}, "sites": [["V", "1a", 0, 0, 0], ["V", "2r", 0, 0.5, 0.2548], ["Fe", "1f", 0.5, 0.5, 0], ["Fe", "1h", 0.5, 0.5, 0.5], ["Fe", "2s", 0.5, 0, 0.2426], ["Al", "1c", 0, 0, 0.5]], "relaxed_in": "r²SCAN", "starting_structure": "a calculated one from the Alexandria database"}, "values": {"filled_shells": {"V 3d": {"electrons_per_atom": 3.9, "centre_eV": -2.47, "lower_mark_eV": -4.3, "upper_mark_eV": -0.8}, "Fe 3d": {"electrons_per_atom": 6.8, "centre_eV": -2.82, "lower_mark_eV": -4.4, "upper_mark_eV": -0.9}, "Al 3p": {"electrons_per_atom": 2.7, "centre_eV": -3.75, "lower_mark_eV": -6.8, "upper_mark_eV": -1.0}}, "states_at_the_fermi_level_per_eV_per_atom": 0.95, "mean_states_per_eV_per_atom_in_ranges_from_the_fermi_level": {"−1.5 to 0 eV": 0.74, "−0.3 to 0 eV": 0.83, "0 to 0.3 eV": 0.9, "0 to 1.5 eV": 1.23}, "shares_at_the_fermi_level_percent": {"Fe 3d": 58, "V 3d": 29, "Al 3p": 2, "the rest": 10}, "states_at_the_fermi_level_per_eV_per_atom_of_its_element": {"V 3d": 0.73, "Fe 3d": 1.1, "Al 3p": 0.19}}, "ground_state": {"method": "r²SCAN", "program": "our DFT code", "energy_above_hull_meV_per_atom": 93, "magnetic_order": "ferrimagnetic", "kind_of_order_is_decided_in_this_method": false}, "notes_on_the_results": {"notes": ["Within 1.5 eV of the Fermi level the density of states, per eV and atom and averaged over about 0.1 eV, is highest (1.66) at the upper end of that range. Within 1.5 eV of the Fermi level it is lowest (0.51) at −0.65 eV.", "The remaining notes are on the crystal's structure and ground state.", "The magnetic order is undecided, since the lowest states are too close to rank with confidence."]}, "run_times": {"this_property": ["Our DFT code, r²SCAN single point with density of states (8 atoms, 540 k-points, 2,816-point k-mesh for the density of states, spin-polarised): 59 s on 16 vCPUs (AMD EPYC)."]}}